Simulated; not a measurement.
{"formula": "CoAuTe4", "space_group": "P2/m", "property": "magnetic moments under pressure", "method": {"name": "r²SCAN+rVV10, from cells of slightly less and more volume with the shape and atoms relaxed, at 0 K", "program": "dft", "known_error": "In our tests of r²SCAN on three strongly magnetic metals, the net moment's fall with pressure was within 12% of the measured one in two of them, but three times too small in YFe₂, and in 29 crystals whose d ln m/d ln V was 1 or more, another meta-GGA found no magnetic order in half, and typically differed by a factor of two in the rest."}, "notes": ["The values leave out spin–orbit coupling."], "caution": "The crystal's structure or ground state is in some doubt; see the notes after the results.", "values": {"log_moment_slope_with_log_volume": -0.82, "hydrostatic_bulk_modulus_GPa": 37.5}, "structure": {"cell": {"a": 5.26, "b": 3.948, "c": 7.31, "beta": 89.02}, "sites": [["Co", "1a", 0, 0, 0], ["Au", "1f", 0, 0.5, 0.5], ["Te", "2m", 0.2282, 0, 0.6883], ["Te", "2n", 0.2747, 0.5, 0.1158]], "relaxed_in": "r²SCAN+rVV10", "starting_structure": "a calculated one, made by putting other elements into a structure from the Materials Project or the Crystallography Open Database and relaxing it with the learned potential PET-OMat"}, "ground_state": {"method": "r²SCAN+rVV10", "program": "dft", "energy_above_hull_meV_per_atom": 6, "magnetic_order": "ferromagnetic"}, "notes_on_the_results": {"notes": ["With 2% less and more volume (steps of 0.02 in ln V), and the shape and atoms relaxed, in the same magnetic order, the pressure changes by +0.78 and −0.72 GPa, which is a bulk modulus of 37.5 GPa. Each 1% of volume changes a by 0.47%, b by 0.10% and c by 0.43%, and the angles too.", "The integral of the spin density's size, which is 0.06 μB per atom, changes by +1.80% when squeezed and by −1.49% when stretched, so d ln m/d ln V is −0.82. The net moment changes by +0.016 and −0.012 μB per formula unit.", "The remaining notes are on the crystal's structure and ground state.", "DFT often gives a metal weak moments that the real one lacks, so this one's may not be real."]}, "run_times": {"this_property": ["r²SCAN+rVV10 relaxation in a fixed cell, 7 runs (6 atoms, 560 k-points, spin-polarised): from 34 s (3 steps) to 55 s (5 steps) on 16 vCPUs (AMD EPYC), summing to 4.9 min."]}}